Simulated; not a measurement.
{"formula": "Ba3Fe2O6", "space_group": "I4/mmm", "property": "surface energy and band edges", "of": {"face": "(1 0 3)", "termination": "Ba, with O at 0.98 Å beneath it as cut"}, "method": {"name": "r²SCAN+U (U = 2.5 eV on Fe) on a slab, with HSE06 for the band edges that are marked so", "program": "dft", "known_error": "Magnets with a gap are untested, and on ten faces of other crystals ionisation energies were on average 0.8 eV too low in r²SCAN and 0.4 eV off in HSE06, and up to 1.7 and 1.1 too low. No slab in those tests had a U."}, "notes": ["The slab was started in the crystal's magnetic order, and no other was tried at the face.", "The band edges are the crystal's own, and leave out the face's states in the gap.", "The moments are sizes, for each element's outermost atoms, however deep those lie. Each is within a sphere whose radius is about 0.4 of its atom's shortest bond, so a change in that bond at the face changes the value by that alone.", "The cut isn't flat, but goes round some atoms.", "The cut breaks 20.3 Ba–O (2.74 to 2.84 Å) and 4.1 Fe–O (2.03 Å) bonds per nm², for the two new faces together.", "With a U, the d or f electrons at a face may have several states, and no other was sought.", "The slab is bare and stoichiometric. A learned potential (PET-OMat) chose its cut and starting positions, from which r²SCAN+U relaxed it, with its middle held. A reconstruction may have been missed.", "The remaining notes are on the crystal's structure and ground state.", "In our tests on oxides, the gap in r²SCAN with a U missed measured ones by 0.5 eV on average, and was about as often too wide as too narrow.", "r²SCAN+U can choose the wrong magnetic order, or give one to a crystal that really has none."], "values": {"surface_energy_J_per_m2": 0.95, "ionisation_energy_eV": 3.35, "electron_affinity_eV": 1.26, "ionisation_energy_hse06_eV": 3.91, "electron_affinity_hse06_eV": 0.9, "gap_at_face_eV": 1.95, "filled_surface_states_above_valence_top_eV": 0.13, "tensile_surface_stress_averaged_over_directions_N_per_m": 1.0, "outer_atoms_move_out_from_slab_middle_A": {"Ba": -0.28}, "moment_within_spheres_of_topmost_atoms_μB": {"Fe": 3.61}, "their_moment_within_spheres_in_the_crystal_μB": {"Fe": 3.72}}, "structure": {"cell": {"a": 4.003, "c": 21.476}, "sites": [["Ba", "2a", 0, 0, 0], ["Ba", "4e", 0, 0, 0.1809], ["Fe", "4e", 0, 0, 0.3963], ["O", "4e", 0, 0, 0.3083], ["O", "8g", 0, 0.5, 0.0872]], "relaxed_in": "r²SCAN+U (U = 2.5 eV on Fe)", "starting_structure": "a calculated one, made by putting other elements into a structure from the Materials Project or the Crystallography Open Database and relaxing it with the learned potential PET-OMat", "slab": {"atoms": 110, "thickness_A": 17.5, "surface_cell": {"a": 8.01, "b": 12.46, "gamma": 80.8}}}, "ground_state": {"method": "r²SCAN+U", "program": "dft", "energy_above_hull_meV_per_atom": 0, "magnetic_order": "antiferromagnetic"}, "run_times": {"this_property": ["The learned potential PET-OMat, first guess at the structure, which DFT may not use (22 atoms): 9 s on 4 vCPUs (AMD EPYC).", "The learned potential PET-OMat, screening and relaxations of candidate slabs, 4 runs: from 59 s (at most 96 atoms, 1 face) to 4.2 min (at most 96 atoms, 9 faces) on 16 vCPUs, summing to 11 min.", "r²SCAN+U relaxation in a fixed cell, 6 runs (spin-polarised, cell with vacuum): from 11 s (22 atoms, 9 k-points, 4 steps) to 2.2 min (110 atoms, 4 k-points, 5 steps) on 16 vCPUs, summing to 6.9 min.", "r²SCAN+U single point, 5 runs (22 atoms, spin-polarised): from 26 s (9 k-points, cell with vacuum) to 40 s (16 k-points, cell with vacuum) on 4 vCPUs (AMD EPYC), summing to 2.5 min.", "r²SCAN+U single point, 7 runs (spin-polarised, cell with vacuum): from 24 s (44 atoms, 16 k-points) to 2.0 min (110 atoms, 6 k-points) on 16 vCPUs, summing to 7.6 min.", "r²SCAN+U single point with band energies, 3 runs (spin-polarised, cell with vacuum): from 69 s (44 atoms, 16 k-points, bands at 28 k-points) to 6.0 min (110 atoms, 6 k-points, bands at 17 k-points) on 16 vCPUs (AMD EPYC), summing to 12 min.", "r²SCAN+U single point with band energies (22 atoms, 20 k-points, bands at 1 k-point, spin-polarised): 17 s on 4 vCPUs (AMD EPYC).", "HSE06 single point with band energies (22 atoms, 20 k-points, bands at 3 k-points, spin-polarised): 34 s on 16 vCPUs (AMD EPYC).", "HSE06 single point, 3 runs (spin-polarised, cell with vacuum): from 70 s (22 atoms, 9 k-points) to 5.4 min (66 atoms, 4 k-points) on 16 vCPUs, summing to 9.2 min.", "Together these used 13 vCPU-hours.", "These runs were for 3 cuts of its faces together."]}}